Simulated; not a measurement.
{"material": "amorphous Si₉₅H₅ at 2.243 g/cm³", "nominal_atomic_percent": {"H": 5.0, "Si": 95.0}, "how_its_cells_were_made": "Learned potentials (NEPs) cooled 6 melts of about 104 atoms (starting temperature 2100 to 2300 K) at 4.7 to 300 K/ps, at the stated density. Of several coolings of each, the amorphous one of lowest energy was annealed by the learned potential PET-MAD. The amorphous ones were 2 from NEP89 and 4 from the NEP fitted to PBEsol. VASP, in r²SCAN+rVV10 without spin, then relaxed each glass's atoms at 0 K. Springs hindered gas molecules from forming while it was hot. The density is an input. So fast a quench leaves far more dangling bonds than a real film has, and the composition may really crystallise or unmix.", "cell": "Number 1 of 6. One cell's values scatter about the glass's.", "atoms_in_the_cell": {"H": 6, "Si": 100}, "structure": {"method": "A learned potential's quench, last relaxed in r²SCAN+rVV10 by our DFT code.", "cubic_cell_side_angstrom": 12.773, "positions_angstrom": {"H": [[7.22, 0.47, 6.94], [11.61, 5.64, 1.1], [6.91, 5.05, 9.93], [8.56, 9.8, 10.82], [4.27, 5.58, 12.28], [2.76, 5.69, 2.38]], "Si": [[10.29, 2.8, 0.65], [0.69, 3.33, 7.46], [3.85, 3.34, 3.16], [2.36, 8.27, 3.93], [9.15, 5.09, 3.03], [4.9, 10.19, 3.63], [8.99, 8.52, 3.68], [0.85, 3.58, 12.16], [8.1, 1.47, 6.25], [1.56, 6.57, 2.59], [6.94, 10.25, 1.05], [5.77, 8.06, 6.36], [2.19, 0.65, 1.36], [10.5, 7.46, 10.51], [12.42, 10.56, 2.27], [8.39, 2.0, 10.05], [5.55, 8.36, 0.71], [1.6, 11.86, 7.59], [12.64, 11.38, 9.18], [8.97, 7.55, 8.69], [6.04, 1.14, 0.52], [4.89, 2.52, 11.78], [4.25, 7.82, 10.06], [10.31, 11.29, 1.64], [2.99, 6.09, 7.38], [0.81, 2.53, 1.58], [2.6, 2.64, 8.8], [9.86, 0.64, 4.99], [4.61, 3.91, 8.86], [6.93, 11.28, 3.17], [11.17, 3.73, 8.14], [1.41, 11.91, 2.94], [4.82, 4.77, 6.68], [10.49, 5.5, 6.75], [10.88, 4.72, 4.58], [10.48, 11.27, 5.65], [10.99, 7.81, 4.61], [3.25, 5.71, 9.78], [10.64, 10.77, 7.99], [8.91, 11.96, 8.9], [2.84, 10.06, 6.91], [8.36, 10.44, 4.86], [5.64, 0.34, 3.81], [4.64, 2.91, 5.29], [0.73, 9.63, 10.69], [9.55, 0.41, 2.66], [10.52, 11.58, 12.09], [6.81, 11.03, 8.58], [4.32, 1.25, 2.15], [11.48, 1.83, 2.37], [10.54, 7.9, 6.93], [6.63, 10.22, 6.43], [11.71, 2.3, 11.56], [6.73, 2.27, 4.61], [8.94, 2.9, 7.89], [0.03, 7.49, 7.44], [8.55, 12.57, 11.1], [1.41, 7.36, 0.4], [6.26, 7.79, 11.25], [3.09, 9.59, 11.06], [5.52, 4.61, 2.12], [0.34, 5.35, 4.17], [8.38, 5.32, 7.69], [1.11, 8.98, 5.78], [2.1, 0.09, 11.87], [1.32, 5.84, 11.27], [3.97, 8.19, 7.78], [7.15, 5.63, 11.29], [8.21, 1.83, 1.29], [4.66, 7.97, 4.29], [3.79, 0.68, 5.65], [0.92, 5.53, 6.5], [1.55, 3.42, 3.61], [12.07, 9.87, 4.54], [4.16, 11.68, 11.12], [3.23, 8.9, 0.52], [5.77, 6.87, 2.56], [3.35, 0.6, 7.96], [0.05, 7.43, 9.89], [9.52, 5.57, 11.54], [5.16, 12.69, 9.25], [12.69, 9.19, 0.19], [2.55, 2.28, 11.17], [9.07, 9.31, 1.39], [10.2, 3.61, 10.33], [6.37, 11.87, 12.21], [4.59, 11.14, 5.7], [1.56, 12.73, 5.27], [7.58, 9.17, 9.87], [10.45, 9.13, 12.22], [5.41, 4.64, 12.57], [12.45, 12.75, 11.15], [2.88, 10.14, 2.52], [6.01, 2.15, 9.79], [10.22, 5.11, 0.93], [6.82, 6.0, 6.09], [7.66, 6.65, 3.88], [11.3, 2.43, 4.62], [7.5, 3.46, 2.79], [0.71, 2.12, 5.38]]}}, "density": {"method": "It's an input.", "g_per_cm3": 2.24}, "pressure": {"method": "The static pressure at that density, in r²SCAN+rVV10 by our DFT code.", "known_error": "It was within 1.5 GPa of VASP's in 19 films. It depends on the quench, and isn't a prediction of a deposited film's stress.", "gpa": -0.6}, "thermal_conductivity": {"method": "Calculated by the harmonic theory of Allen and Feldman, in r²SCAN+rVV10 without spin, by our plane-wave PAW DFT code. That relaxed the cell's atoms again at its volume, to 0.003 eV/Å, and found its force constants by perturbation theory, at 500 eV and the k-point (¼, ¼, ¼). They were interpolated to 4×4×4 wavevectors. The long-ranged forces of the Born charges are left out in this cell, where the filled and empty levels at that k-point, which may be a defect's, lie within 0.5 eV, and the levels there are smeared by 0.05 eV. A mode's diffusivity sums its couplings to the others by the heat flux, and we gave that sum's delta function a Gaussian's standard deviation of 1.1 meV, which is four spacings of the lower half of the modes. The modes have Bose–Einstein statistics, and the structure is frozen at every temperature. Anharmonicity, the long free paths of sound waves, any electrons' heat and a film's interfaces are left out.", "known_error": "It failed its check, and can read far too low. For 17 films of silicon nitride, silicon and carbon at room temperature, it gave a median 0.7 of the measured value, and 0.4 to 1.0 for eight in ten. It told them apart no better than one constant does. Hydrogenated silicon came out at a third of the measured value, and a bulk diamond-like carbon at under a tenth. Three carbon films read 0.8 to 1.5 at room temperature, and 0.4 to 0.9 at 100 K.", "cautions": ["Some of these results are doubtful; see the notes after them."], "at_300_k_w_per_m_k": 0.741, "along_x_y_and_z_at_300_k_w_per_m_k": [0.754, 0.707, 0.762], "by_temperature_w_per_m_k": {"100 K": 0.453, "150 K": 0.59, "200 K": 0.668, "250 K": 0.713, "300 K": 0.741, "400 K": 0.772, "500 K": 0.787, "600 K": 0.796}, "notes_on_the_results": {"cautions": ["In this cell, some interpolated modes away from Γ are imaginary, and are left out.", "In this cell, halving or doubling the Gaussian changes the value at 300 K by 11%.", "In this cell, halving or doubling the Gaussian changes the value at 100 K by 16%."]}}, "run_times": ["r²SCAN+rVV10 relaxation, perturbation theory and Allen–Feldman sums in our DFT code (106 atoms): 1,866 s on 16 vCPUs (AMD EPYC)."]}